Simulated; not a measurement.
{"formula": "Ga2O3", "space_group": "Pbcn", "property": "effective masses", "method": {"name": "r²SCAN without spin–orbit coupling or phonons, as the bare bands' conductivity masses, averaged over each edge's carriers at 300 K", "program": "The DFT code and BoltzTraP2 26.3.1"}, "notes": ["A carrier's mass is the harmonic mean over directions.", "The distance to the next band is the least at one k-point, among the states within 0.1 eV of the edge.", "Coordinates of k are in the reciprocal axes of the conventional cell.", "The remaining notes are on the crystal's structure and ground state.", "The gap in r²SCAN is typically 20 to 30% too narrow, by our tests."], "caution": "Some of these results are doubtful; see the notes after them.", "values": {"electron_mass_mₑ": 0.24, "electron_masses_by_direction_mₑ": {"along c": 0.24, "along b": 0.24, "along a": 0.25}, "electron_density_of_states_mass_mₑ": 0.24, "effective_density_of_conduction_states_at_300_K_per_cm3": 2.9e+18, "conduction_bottom_at": "Γ", "distance_to_the_next_conduction_band_eV": 3.34, "hole_mass_mₑ": 3.4, "hole_masses_by_direction_mₑ": {"along c": 2.8, "along b": 3.4, "along a": 4.5}, "hole_density_of_states_mass_mₑ": 12, "effective_density_of_valence_states_at_300_K_per_cm3": 1e+21, "valence_top_at": "near k = (0.24, 0, 0.19)", "distance_to_the_next_valence_band_eV": 0.0}, "measured": ["Measured on Ga2O3 (beta, monoclinic, C2/m): electron mass 0.28 m_e.", "Measured on Ga2O3 (β, C2/m): electron mass 0.28 m_e (isotropic average, n-type, optical Hall effect).", "Measured on Ga2O3 (β, C2/m): electron mass 0.28 m_e (single crystal, approximate).", "Measured on Ga2O3 (β, C2/m): electron mass 0.28 m_e."], "structure": {"cell": {"a": 7.35, "b": 4.996, "c": 5.11}, "sites": [["Ga", "8d", 0.1138, 0.2473, 0.0286], ["O", "4c", 0, 0.9526, 0.25], ["O", "8d", 0.1537, 0.3925, 0.3972]], "relaxed_in": "r²SCAN", "starting_structure": "a calculated one from the Materials Cloud three-dimensional crystals database, as copied in the data set Massive Atomic Diversity"}, "ground_state": {"method": "r²SCAN", "program": "dft", "energy_above_hull_meV_per_atom": 77, "magnetic_order": "none"}, "notes_on_the_results": {"notes": ["The remaining notes are on the crystal's structure and ground state.", "The crystal lies 77 meV per atom above another structure of this formula, a measured one (COD 2004987) in space group C2/m."], "on_the_method": {"known_error": "We have no test on bands as narrow as its holes', whose masses depend strongly on the functional, and whose real carriers often hop as small polarons, while in our tests the electrons' masses of 12 semiconductors were 8% off HSE06's."}}, "run_times": {"this_property": ["r²SCAN single point with band energies, 6 runs (20 atoms, 75 k-points): from 7 s (bands at 60 k-points) to 27 s (bands at 279 k-points) on 16 vCPUs, summing to 1.9 min.", "r²SCAN single point with band energies (20 atoms, 75 k-points, bands at 1 k-point): 8 s on 4 vCPUs (AMD EPYC).", "BoltzTraP2, band interpolation and Boltzmann transport (20 atoms, 11 bands, 680 irreducible k-points): 41 s on 4 vCPUs (AMD EPYC).", "Together these used 33 vCPU-minutes."]}}